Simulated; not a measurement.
{"formula": "Y4MgAl12", "space_group": "Im-3m", "property": "optical response and colour of a metal", "method": {"name": "r²SCAN", "program": "dft", "known_error": "In our tests on 21 metals, its reflectance near 633 nm missed the measured one by 4 percentage points in the median, but by 19 to 28 in copper, TiN and AuAl₂, and in an earlier test by 38 in VN."}, "notes": ["The spectrum is that of independent particles, without local fields or spin–orbit coupling. The free electrons' damping isn't calculated, but taken as 0.1 eV. The transitions between bands are smeared by 0.1 eV, and their lifetimes, which would smooth peaks and dips, are left out.", "A reflectance is a flat surface's at normal incidence, and the colour is that of its mirror reflection in daylight. They and ε are means over polarisations. The film is free-standing and has that mean ε, and the sunlight is AM1.5G. The sphere is far smaller than the wavelength, and a value for a range is a mean over photon energy. The dip is the lowest clear local minimum from 390 to 750 nm, and its place is only rough.", "The lowest plasmon is taken as the first energy at which ε₁ rises through zero with an ε₂ under 2, or under 5 if that zero is sharp. The strongest peak of energy loss can lie far higher. Over 8 eV ε₁ often grazes zero, so the plasmon can be many eV wide, and another zero could have counted. Its energy hasn't been tested against measurement."], "values": {"unscreened_plasma_energy_of_free_electrons_eV": 3.74, "lowest_plasmon_eV": 14.3, "interband_onset_eV": null, "reflectance_percent": {"450 nm": 67, "550 nm": 66, "633 nm": 64, "650 nm": 64}, "permittivity_at_633_nm": {"ε1": -6.6, "ε2": 29}, "dip_in_reflectance": {"wavelength_nm": 610, "reflectance_percent": 63}, "interband_ε2": {"0.5 eV": 104, "0.75 eV": 47, "1 eV": 47, "1.25 eV": 45, "1.5 eV": 42, "2 eV": 28, "3 eV": 15, "5 eV": 6.7}, "plasmonic_quality_−ε1/ε2_at_633_nm": 0.23, "colour_CIELAB": {"L*": 85, "a*": -1, "b*": -2, "C*": 2}, "sunlight_absorbed_by_an_opaque_piece_percent": 33, "daylight_through_a_10_nm_film_percent": 14, "absorption_of_a_small_sphere_in_water_um2_per_um3": {"400 to 700 nm": 11, "700 to 1350 nm": 3.3}, "mean_interband_ε2_from_800_to_2500_nm": 51}, "structure": {"cell": {"a": 8.783}, "sites": [["Y", "8c", 0.25, 0.25, 0.25], ["Mg", "2a", 0, 0, 0], ["Al", "12d", 0.25, 0, 0.5], ["Al", "12e", 0.3184, 0, 0]], "relaxed_in": "r²SCAN", "starting_structure": "a calculated one from the Alexandria database"}, "ground_state": {"method": "r²SCAN", "program": "dft", "energy_above_hull_meV_per_atom": 60, "magnetic_order": "none"}, "notes_on_the_results": {"notes": ["The mean ε₁ first rises through zero at 0.93 eV, but with an ε₂ of 48 that is too damped to count as a plasmon. The lowest zero that is sharp, or has little loss, is the plasmon at 14.30 eV.", "The mean ε₂ of the transitions between bands is already over 1 at 0.3 eV, the lowest energy that is looked at, so no onset is given. A clear window, in which it stays under 1 just above the plasmon, is looked for only where the plasmon lies under 5 eV.", "The absorption of a small sphere of it in water has no strong, clear peak between 0.5 and 5 eV, but rises to 72 μm² per μm³ by 5 eV. The sphere's plasmon needs ε₁ near −3.5 and a small ε₂."]}, "run_times": {"this_property": ["r²SCAN single point with independent-particle optics (17 atoms, 6×6×6 k-mesh, 164 bands, k·p interpolation between the k-points): 80 s on 4 vCPUs (AMD EPYC)."]}}